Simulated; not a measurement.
{"formula": "Li3AlBi2", "space_group": "Ibam", "property": "lattice thermal conductivity", "of": {"temperature_K": 300}, "method": {"name": "the phonons' Boltzmann equation with three-phonon, four-phonon and isotope scattering, and wave-like tunnelling between branches, on forces from r²SCAN", "program": "The DFT code, phono3py 4.13 and FourPhonon 1.3, with our own scripts for the force constants", "known_error": "In our tests near 300 K, some in PBEsol, crystals that were too anharmonic for this method or had imaginary modes came out at 0.3 to 4 times the measured value."}, "notes": ["The crystal is taken as perfectly ordered, and any mixing of its elements on one kind of site, as in a solid solution, would usually lower the conductivity, and greatly if their masses differ widely.", "Wavevectors q are in the reciprocal axes of the conventional cell. After ≡ comes the shortest equivalent one.", "The vibrations are calculated without spin–orbit coupling, which can shift them with such heavy atoms.", "The remaining notes are on the crystal's structure and ground state.", "Without spin–orbit coupling, the gap in r²SCAN of a compound of Pb, Bi or Po can be far wider than the real one, as it is in PbTe and Bi₂Te₃.", "With spin–orbit coupling a gap in r²SCAN is usually too narrow, so it needn't be nearer the real one than the gap without."], "caution": "Some of these results are doubtful; see the notes after them.", "values": {"conductivity_W_per_m_K": null}, "structure": {"cell": {"a": 6.003, "b": 14.149, "c": 6.576}, "sites": [["Li", "4a", 0, 0, 0.25], ["Li", "8j", 0.2433, 0.1689, 0], ["Al", "4b", 0.5, 0, 0.25], ["Bi", "8j", 0.2384, 0.3754, 0]], "relaxed_in": "r²SCAN", "starting_structure": "a calculated one from the Open Quantum Materials Database"}, "ground_state": {"method": "r²SCAN", "program": "dft", "energy_above_hull_meV_per_atom": 0, "magnetic_order": "none"}, "notes_on_the_results": {"notes": ["The conductivity isn't settled, since at 300 K the calculated widths of its phonons are on average 43.4% of their frequencies, counting none as over 100%, and we trust this perturbation theory only up to 8%. Without four-phonon scattering, whose calculated rates are unsure once they are so high, the mean width would be 13.7%. The fitted force constants give no imaginary phonon.", "The solution itself came to 0.29 W/(m K), as a mean over directions. That and the figures below may be far off, and count as no values. In our tests, crystals that were too anharmonic mostly came out at 0.4 to 0.9 times their measured conductivities, but CuI at 4 times. The force constants were fitted to the forces in 118 randomly displaced supercells, without the long-range forces of Born charges, for which the crystal's gap in r²SCAN is too narrow.", "By direction, the solution came to 0.30 W/(m K) along a, 0.28 along b and 0.29 along c.", "The heat capacity is 1.65 MJ/(m³ K). In displacements as large as classical thermal motion's, the cubic forces are 26% of the harmonic ones. The strongest bonds set that figure, which says little of a loosely held atom. Over all the modes, most of which carry little heat, the phonons' widths are on average 43.4% of their frequencies, and would be 13.7% without four-phonon scattering. Four-phonon collisions make 45% of the scattering of those that carry the heat.", "Half of the heat is carried by phonons below 38 cm⁻¹, and nine tenths below 309, in a spectrum that reaches 370 and whose widest gap runs from 118 to 193. Half is carried by free paths of over 0.77 nm, in modes that hold 2.3% of the heat capacity. Half is carried by phonons that are faster than 1.4 km/s, and half by those that live longer than 0.62 ps. These medians follow whichever modes still carry the heat, so more scattering can raise them.", "By frequency, in steps of 50 cm⁻¹ from zero, the shares of the heat are 55, 7, 0, 0, 11, 14 and 10%, with 2% above 350. By branch, counted from the lowest at each wavevector, the first 6 carry 14, 16, 23, 1, 1 and 1%, and the other 30 together 44%.", "These are the 8 modes with the largest shares of the heat on this mesh of 810 wavevectors, each with its number of equivalent wavevectors, its frequency, speed and lifetime, and their joint share: branch 3 at q = (1/9, 1/5, 0), ×4, 22 cm⁻¹, 2.6 km/s, 9.6 ps, 6.8%; branch 1 at q = (1/9, 0, 0), ×2, 11 cm⁻¹, 1.7 km/s, 17 ps, 3.3%; branch 3 at q = (0, 1/5, 0), ×2, 14 cm⁻¹, 2.8 km/s, 6.3 ps, 2.3%; branch 3 at q = (2/9, 1/5, 0), ×4, 37 cm⁻¹, 2.3 km/s, 5.1 ps, 2.1%; branch 3 at q = (1/9, 2/5, 0), ×4, 30 cm⁻¹, 2.0 km/s, 6.1 ps, 2.0%; branch 1 at q = (1/9, 1/5, 0), ×4, 13 cm⁻¹, 1.6 km/s, 6.4 ps, 1.6%; branch 2 at q = (0, 0, 1/9), ×2, 12 cm⁻¹, 2.0 km/s, 5.5 ps, 1.3%; branch 2 at q = (0, 1/5, 1/9), ×4, 14 cm⁻¹, 1.9 km/s, 3.9 ps, 1.3%. The modes nearest Γ also stand for the longer waves that the mesh misses, so their shares, and those of the lowest frequencies, depend on the mesh. The four-phonon rates are sampled at random, so the lifetime and share of a mode that is scattered mostly that way can be far off.", "It would be 78% higher without four-phonon scattering, 2% higher with one isotope of each element, and the same by relaxation times, which treat every collision as resisting the flow. Tunnelling between modes gives 59% of it, or 0.17 W/(m K), which is left out of the shares of the heat above. Our own correction for the longest sound waves, which phono3py's mesh samples poorly, gives 4% of the conductivity. In grains of 100 nm, whose walls scatter every phonon, it is 0.28 W/(m K), or 97% as much. That includes 0.17 W/(m K) of tunnelling, which was calculated again with the walls' scattering added to the modes' widths. Of the heat in those grains, tunnelling aside, half is carried below 43 cm⁻¹ and nine tenths below 311, and the lowest three branches carry 51%. With tunnelling, the conductivity within such a grain is 0.29 W/(m K) along a, 0.27 along b and 0.28 along c. Tunnelling isn't calculated again for the mean values without four-phonon scattering and with one isotope of each element, but is held at 0.17 W/(m K).", "By the fitted force constants, the lowest optical mode at Γ is 49 cm⁻¹, moving the atoms mostly along a, with 96% of its kinetic energy on Bi; and the lowest mode of the waves that double the cell, at the zone-boundary point q = (0, 0, 1) ≡ (0, 1, 0), is 22 cm⁻¹, moving the atoms mostly along c, with 92% of its kinetic energy on Bi. Under 40 cm⁻¹ the fit can be off by tens of cm⁻¹, and can hide a weak instability. A mode can be low because its atoms are heavy, so these shares needn't show which atom is held most loosely.", "At 300 K its phonons are strongly damped. Heat then also shifts their frequencies, which is left out, and can change the value by a third or more.", "A separate calculation of its harmonic spectrum, by frozen waves, found no imaginary mode at its own wavevectors.", "The remaining notes are on the crystal's structure and ground state.", "Spin–orbit coupling takes the ground state's density of states at the Fermi level from 0.00 to 0.04 per eV per atom."]}, "run_times": {"this_property": ["Drawing of randomly displaced supercells: 1 s on 4 vCPUs (AMD EPYC).", "r²SCAN single point, 122 runs: from 7 s (48 atoms, 12 k-points) to 45 s (48 atoms, 18 k-points) on 16 vCPUs, summing to 30 min.", "phono3py and FourPhonon, phonon Boltzmann transport with three-phonon scattering and randomly sampled four-phonon processes, after a fit of force constants to given forces (12 atoms, 810 three-phonon q-points): 5.6 min on 16 vCPUs (Intel Xeon).", "Together these used 9.6 vCPU-hours."]}}